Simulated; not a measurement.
{"formula": "PdO", "space_group": "P4_2/mmc", "property": "Seebeck coefficient against doping and temperature", "of": {"carriers": "electrons"}, "method": {"name": "Boltzmann equation at a constant relaxation time, on r²SCAN's bands with spin–orbit coupling", "program": "The DFT code and BoltzTraP2 26.3.1", "known_error": "In our tests on six undoped semimetals at 300 K, it had the wrong sign in four, and missed the measured coefficients by 9 to 177 μV/K. In later tests with the DFT code on ScAs and WSi₂, whose bands overlap by over 1 eV, it had the right signs, and missed their small coefficients by up to 7 μV/K. Our only test on a doped crystal whose bands overlap by over 0.1 eV in r²SCAN was Cu₃SbSe₄, which is really a semiconductor, and there it missed measured coefficients by up to 340 μV/K."}, "notes": ["BoltzTraP2 interpolated the bands from 723 k-points that symmetry leaves distinct, and misses further points near the edges by about 1 meV.", "Each mass is that of one parabolic band with as many electrons and the same conductivity or Seebeck coefficient. Those are of the electrons alone, and count the undoped crystal's own among them.", "The values without an axis are for grains of all orientations side by side.", "While one sign of carrier conducts, the coefficient depends on how the relaxation time changes with energy, and not on its length. The second set of values has scattering in proportion to the density of states, which in doped crystals missed measurements by more, nearly always falling short, and sometimes had the wrong sign. Among undoped semimetals it had the measured sign in CoSi, NbP, NbAs, TaAs and ScAs, but on r²SCAN's bands not in Fe₂VAl.", "Doping only moves the Fermi level in the static crystal's bands, which is crude at 10²¹ per cm³. Phonon drag and polarons are left out, and whether the crystal can be so doped or so heated isn't calculated."], "caution": "Some of these results are doubtful; see the notes after them.", "structure": {"cell": {"a": 3.054, "c": 5.365}, "sites": [["Pd", "2c", 0, 0.5, 0], ["O", "2e", 0, 0, 0.25]], "relaxed_in": "r²SCAN", "starting_structure": "a measured one from the Crystallography Open Database"}, "values": {"net_doping_per_cm3": [1e+18, 1e+19, 1e+20, 1e+21], "seebeck_coefficient_microvolt_per_K": {"300 K": [17, 17, 11, -29], "600 K": [24, 23, 19, -22], "900 K": [26, 26, 22, -13]}, "seebeck_coefficient_with_scattering_by_density_of_states_microvolt_per_K": {"300 K": [-12, -12, -12, -21], "600 K": [-23, -23, -25, -48], "900 K": [-35, -35, -37, -54]}, "seebeck_coefficient_by_axis_microvolt_per_K": {"a": {"300 K": [25, 25, 19, -12], "600 K": [49, 48, 44, 6], "900 K": [63, 62, 59, 24]}, "c": {"300 K": [-8, -8, -16, -63], "600 K": [-46, -46, -50, -74], "900 K": [-70, -71, -72, -82]}}, "conductivity_over_relaxation_time_1e18_per_ohm_m_s": {"300 K": [34, 34, 34, 40], "600 K": [43, 43, 43, 45], "900 K": [53, 52, 52, 53]}, "conductivity_over_relaxation_time_by_axis_1e18_per_ohm_m_s": {"a": {"300 K": [39, 38, 38, 39], "600 K": [48, 48, 47, 44], "900 K": [57, 57, 56, 51]}, "c": {"300 K": [25, 25, 25, 40], "600 K": [34, 34, 35, 47], "900 K": [43, 43, 44, 55]}}, "undoped_seebeck_coefficient_microvolt_per_K": {"300 K": 17, "600 K": 24, "900 K": 26}, "undoped_seebeck_coefficient_with_scattering_by_density_of_states_microvolt_per_K": {"300 K": -12, "600 K": -23, "900 K": -34}, "undoped_seebeck_coefficient_by_axis_microvolt_per_K": {"a": {"300 K": 25, "600 K": 49, "900 K": 63}, "c": {"300 K": -8, "600 K": -46, "900 K": -70}}, "undoped_conductivity_over_relaxation_time_1e18_per_ohm_m_s": {"300 K": 34, "600 K": 43, "900 K": 53}, "undoped_conductivity_over_relaxation_time_by_axis_1e18_per_ohm_m_s": {"a": {"300 K": 39, "600 K": 48, "900 K": 57}, "c": {"300 K": 25, "600 K": 34, "900 K": 43}}, "undoped_carriers_of_each_sign_per_cm3": {"300 K": 3.7e+20, "600 K": 6.1e+20, "900 K": 8.9e+20}, "fermi_level_above_the_conduction_band_bottom_eV": {"300 K": [0.14, 0.14, 0.15, 0.22], "600 K": [0.15, 0.15, 0.16, 0.22], "900 K": [0.16, 0.16, 0.17, 0.23]}, "conductivity_mass_in_electron_masses": {"300 K": [0.57, 0.58, 0.59, 0.82], "600 K": [0.76, 0.76, 0.78, 0.93], "900 K": [0.92, 0.93, 0.93, 1.0]}, "seebeck_mass_in_electron_masses": {"300 K": [1.4, 1.4, 1.4, 1.7], "600 K": [1.5, 1.5, 1.5, 1.6], "900 K": [1.5, 1.5, 1.5, 1.5]}, "highest_power_factor_over_relaxation_time_1e10_W_per_m_K2_s": {"300 K": 3.4, "600 K": 2.2, "900 K": 0.92}, "doping_at_that_power_factor_per_cm3": {"300 K": 1e+21, "600 K": 1e+21, "900 K": 1e+21}, "seebeck_coefficient_at_that_power_factor_microvolt_per_K": {"300 K": -29, "600 K": -22, "900 K": -13}, "overlap_of_these_bands_eV": 0.26}, "ground_state": {"method": "r²SCAN", "program": "dft", "energy_above_hull_meV_per_atom": 0, "magnetic_order": "none"}, "notes_on_the_results": {"notes": ["The undoped crystal's own electrons and holes change the coefficient by 10 μV/K or more up to 10²¹ per cm³ at 300 K, up to 10²¹ at 600 K and up to 10²¹ at 900 K, and the second set's often at heavier doping and lower temperature too. Those values, of which some even have their sign reversed, hang on the overlap, and on giving electrons and holes the same relaxation time. r²SCAN can close a real gap.", "The bands have an overlap of 0.26 eV, against an overlap of 0.36 eV without spin–orbit coupling. A narrow gap or an overlap can change much with the method, and these results with it.", "Within 0.3 eV of their bottom, the conduction bands have minima at a point near k = (0.39, 0.39, 0) (4 valleys). Here k is in the reciprocal axes of the conventional cell. Valleys with a barrier of under 15 meV between them count as one.", "If the real crystal has a gap, even HSE06 may leave it too narrow or closed, since the structure was relaxed without one, which can move the bonds that set it.", "The undoped values hang on the overlap, and the coefficient above all on the assumption that electrons and holes have the same relaxation time. At 300, 600 and 900 K the two sets disagree even in its sign, so the bands alone don't settle it.", "The highest power factor is sought among the dopings of 10¹⁷ to 10²¹ per cm³ that give the coefficient the carriers' own sign, and leave the Fermi level within 0.5 eV of the overlap. At 300, 600 and 900 K it is still rising at one of those limits. At 300, 600 and 900 K its coefficient is under 100 μV/K in size, so the carriers' own conduction of heat would leave a poor thermoelectric.", "The remaining notes are on the crystal's structure and ground state.", "The ground state's bands, in r²SCAN, touch or overlap only slightly, and that functional can close a real gap."]}, "run_times": {"this_property": ["r²SCAN+SOC single point with band energies, 4 runs (4 atoms, 980 k-points): from 7 s (bands at 84 k-points) to 12 s (bands at 254 k-points) on 16 vCPUs (AMD EPYC), summing to 37 s.", "BoltzTraP2, band interpolation and Boltzmann transport (4 atoms, 4 bands, 723 irreducible k-points): 44 s on 4 vCPUs (AMD EPYC).", "BoltzTraP2, band interpolation and search for valleys (4 atoms, 4 bands, 723 irreducible k-points): 42 s on 4 vCPUs (AMD EPYC).", "Together these used 16 vCPU-minutes."]}}